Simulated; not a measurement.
{"formula": "Ac2AgIn3", "space_group": "Cm", "property": "electric field gradients and quadrupole couplings", "method": {"name": "r²SCAN", "program": "dft", "known_error": "In our tests on 74 crystals, 83 quadrupole couplings of various elements lay typically 10% from the measured ones, and within 25% four times in five, though small ones can be far off."}, "notes": ["The gradients are for atoms at rest. Vzz is the tensor's principal value of largest size. A coupling is the size of eQVzz/h, for the isotope's tabulated quadrupole moment Q (Stone, IAEA, INDC(NDS)-0833, 2021). A site's number counts its element's sites in the structure's order.", "Spin–orbit coupling is left out, which can move the gradients at and beside In. In our tests it moved some heavy elements' by next to nothing, and Bi's in Bi₂Se₃ by over half.", "We haven't compared a gradient at Ac1 and Ac2 with measurement, so the known error doesn't cover it."], "caution": "Some of these results are doubtful; see the notes after them.", "values": {"sites": {"Ac1": {"Vzz_1e21_V_per_m2": 8.33, "asymmetry": 0.15}, "Ac2": {"Vzz_1e21_V_per_m2": 12.5, "asymmetry": 0.38}, "Ag": {"Vzz_1e21_V_per_m2": 4.23, "asymmetry": 0.56}, "In1": {"Vzz_1e21_V_per_m2": -3.6, "asymmetry": 0.91, "Vzz_axis": "at 63° to its shortest bond (to In)", "isotope": "115In", "quadrupole_coupling_size_MHz": 67.2, "highest_NQR_line_MHz": 10.4}, "In2": {"Vzz_1e21_V_per_m2": -4.85, "asymmetry": 0.04, "Vzz_axis": "at 20° to its shortest bond (to Ag)", "isotope": "115In", "quadrupole_coupling_size_MHz": 90.5, "highest_NQR_line_MHz": 15.1}, "In3": {"Vzz_1e21_V_per_m2": 10.2, "asymmetry": 0.6, "Vzz_axis": "at 80° to its shortest bond (to Ag)", "isotope": "115In", "quadrupole_coupling_size_MHz": 191, "highest_NQR_line_MHz": 30.8}}}, "structure": {"cell": {"a": 11.737, "b": 5.082, "c": 8.217, "beta": 133.66}, "sites": [["Ac", "2a", 0, 0, 0], ["Ac", "2a", 0.0728, 0, 0.5771], ["Ag", "2a", 0.3646, 0, 0.5618], ["In", "2a", 0.3735, 0, 0.1835], ["In", "2a", 0.6895, 0, 0.9857], ["In", "2a", 0.7038, 0, 0.4005]], "relaxed_in": "r²SCAN", "starting_structure": "a calculated one from the Alexandria database"}, "ground_state": {"method": "r²SCAN", "program": "dft", "energy_above_hull_meV_per_atom": 9, "magnetic_order": "none"}, "notes_on_the_results": {"notes": ["By Löwdin's projections, In1's p orbital along the axis of Vzz holds 0.81 electrons, and the two across it 0.70 each on average; In2's p orbital along the axis of Vzz holds 0.81 electrons, and the two across it 0.70 each on average; In3's p orbital along the axis of Vzz holds 0.63 electrons, and the two across it 0.83 each on average. These counts move charge from anions to cations, so they compare only between sites with like neighbours, and to about 0.03 electron. In our tests an imbalance of under 0.2 electron followed the gradient poorly.", "At Ac1, Ac2 and Ag, a coarser mesh of k-points may change the gradient by up to a quarter, or by 0.04 × 10²¹ V/m² where it is small.", "Where the asymmetry is near 1, Vzz's sign and axis say little."]}, "run_times": {"this_property": ["r²SCAN single point with electric field gradients, 2 runs (6 atoms): 40 s (1,176 k-points) and 76 s (2,376 k-points) on 16 vCPUs (Intel Xeon).", "r²SCAN single point (6 atoms, 500 k-points): 1.7 min on 4 vCPUs (Intel Xeon).", "Together these used 38 vCPU-minutes."]}}